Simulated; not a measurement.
{"formula": "Cu3TaTe4", "space_group": "P-43m", "property": "point defect", "of": {"defect": "interstitial Cu"}, "method": {"name": "HSE06 supercell at one k-point, with the atoms held where r²SCAN+rVV10 left them after a search in PBEsol, and corrected for its size", "program": "VASP 6.6.1, with our DFT code for the band gap and the permittivities, and pydefect 0.10.1 for the correction", "known_error": "This sort of defect wasn't checked systematically, but donors' levels deeper than 0.1 eV were 0.3 eV from measured ones on average, and anion vacancies' 0.5 eV."}, "notes": ["Charges from +3 to −1 were calculated, in a supercell of 48 atoms whose images lie 10.2 Å apart. There, at one mean-value k-point, away from Γ, VASP relaxed nine defect structures with PBEsol, and then, with r²SCAN+rVV10, the best at each charge that the defect held. A relaxation stops, often at its first step in the second functional, once it is predicted to gain under 4 meV more in the first or 8 meV in the second, and that gain is counted. One that runs out of steps may have up to 50 meV left. The size correction (after Kumagai and Oba) uses a static permittivity of 9.2.", "Where Cu has a partly filled d or f shell, its levels are less sure, since its structures and spins come from semilocal functionals, and a hybrid too can misplace such a shell.", "Each charge's spin was chosen at a k-point that splits degenerate levels, and in PBEsol unless another came close there, so a higher one may be the true one. Only its likeliest places were calculated, so a lower one may have been missed. Only the nearest neighbours are listed, so longer bonds may be left out.", "The remaining notes are on the crystal's structure and ground state.", "r²SCAN+rVV10 puts Cu's and Ag's filled d levels too high, so such a compound's gap is typically 0.6 to 1.1 eV too narrow, and can close."], "caution": "Some of these results are doubtful; see the notes after them.", "structure": {"cell": {"a": 5.903}, "sites": [["Cu", "3c", 0, 0.5, 0.5], ["Ta", "1b", 0.5, 0.5, 0.5], ["Te", "4e", 0.2409, 0.2409, 0.2409]], "relaxed_in": "r²SCAN+rVV10", "starting_structure": "a calculated one from the Materials Project"}, "values": {"host_band_gap_eV": 1.72, "stable_charges": [1, 0], "transition_levels": [{"charges": "+1/0", "above_valence_band_eV": null, "below_conduction_band_eV": null}]}, "ground_state": {"method": "r²SCAN+rVV10", "program": "our DFT code", "energy_above_hull_meV_per_atom": 0, "magnetic_order": "none"}, "notes_on_the_results": {"notes": ["VASP then ran HSE06 on three of the defect's structures and on the perfect cell, with the atoms held. Those are the states that were stable in r²SCAN or might become so, with any other spin that lay lowest in PBEsol but that neither of the two could hold, and the hybrid hasn't tested any other charge. The valence-band top is the perfect cell's highest level, moved by r²SCAN's step from its k-point to the true top, and the gap of 1.7 eV is HSE06's by our DFT code. These values leave out spin–orbit coupling, which narrows the ground state's gap by 0.09 eV.", "A carrier is widely spread in the hybrid. In so small a cell its exchange with itself and the size correction then make its level too deep, so that isn't settled.", "A charge of −1 isn't counted, since its last carriers are probably the band's own, which only so small a cell holds near the defect.", "As the Fermi level rises through the gap, the defect's charge seems to go from +1 to 0, then −1. (+1/0) isn't settled, and came out 1.28 eV above the valence-band top and 0.44 eV below the conduction-band bottom. (0/−1) isn't settled, and came out 1.63 eV above the valence-band top and 0.09 eV below the conduction-band bottom.", "Counting from the valence-band top, the study from r²SCAN+rVV10's energies, in the same gap, has (+1/0) at 1.33 eV.", "At a charge of +1, it has 3 Cu at 2.59 to 2.63 Å, 3 Te at 2.72 to 2.78 Å and 1 Ta at 2.87 Å. At a charge of 0, with one unpaired electron and 61% of the atoms' spin on four Ta and one Cu, it has 3 Cu at 2.60 to 2.62 Å, 3 Te at 2.74 Å and 1 Ta at 2.84 Å. At a charge of −1, it has 3 Cu at 2.59 to 2.62 Å, 3 Te at 2.73 Å and 1 Ta at 2.81 Å.", "At a charge of −1 a carrier has a wide orbital, which in so small a cell gains up to 0.11 eV too much by exchange with itself, so it may be bound that much less."]}, "run_times": {"this_property": ["Our DFT code, r²SCAN single point, 2 runs (8 atoms): 6 s (54 k-points) and 14 s (256 k-points) on 4 vCPUs.", "Our DFT code, r²SCAN single point with band energies, 3 runs (8 atoms): from 7 s (5×5×5 k-mesh, bands at 4 k-points) to 19 s (54 k-points, bands at 29 k-points) on 4 vCPUs, summing to 38 s.", "Our DFT code, HSE06 single point with band energies (8 atoms, 5×5×5 k-mesh, bands at 6 k-points): 1.9 min on 16 vCPUs (Intel Xeon).", "Our DFT code, r²SCAN DFPT Γ-point phonons, permittivity and Born charges with their ground state (8 atoms, 5×5×5 k-mesh, further k-points of its own for the field's response): 22 s on 16 vCPUs (AMD EPYC).", "pydefect, finite-size charge corrections, 12 runs: 2 to 3 s each on 4 vCPUs, summing to 28 s.", "Its runs, timed or not, include those on the perfect crystal, and the semilocal search for the defect's structures."]}}